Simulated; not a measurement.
{"series": "Guests put into the same voids of amorphous Ni₅₅W₄₅, in which only the guest changes", "guest": "Ir", "host": "amorphous Ni₅₅W₄₅", "what": "One extra Ir atom, put in turn into each cell's roomiest void and the roomiest that lies 4.5 Å or more from that, and the lowest way that was found out of the place in which it comes to rest. That can be the site of a host atom, which it has pushed away. These are single hops, often uphill or with neighbours moving too, and not a path across the film.", "method": "Plane-wave PAW DFT in our DFT code, in neutral cells at the host's own lattice, with a Gaussian smearing of 0.1 eV and no vibrational terms. r²SCAN relaxed the atoms to about 0.025 eV/Å, and ran climbing-image elastic bands to 0.06, at the one k-point (¼, ¼, ¼) and without the program's default test that a top has only one unstable direction. Its energies are single points with a search for lower electronic states, on a shifted 2×2×2 mesh, with a smooth cutoff centred on 570 eV, and are extrapolated to no smearing. PBEsol and RPBE have the same structures, scaled to the host's volume in that functional, with no relaxation or search of their own, so a very low barrier can come out negative. They start from r²SCAN's state, or for a foreign guest from V to Ni afresh, with a moment on it.", "search": "The learned potential PET-MAD-S 1.6 let the guest fall, up to six times, to any lower state that it found within 2 Å or behind a barrier under 0.3 eV. It then pulled it in up to 16 directions until it rested in a well 2 Å or more away, and relaxed up to six of those paths. r²SCAN ran up to four of the lowest. From r²SCAN's start, another learned potential then made bands to up to 32 points around the guest, and r²SCAN ran up to three of the lowest. Where r²SCAN met a lower start, both searches proposed again from there, for up to six rounds in all. r²SCAN's lowest band from the last start that moves the guest 1.8 Å or more is given, with any that ends in a well preferred. In 1 of the voids a like guest's result pointed to a much lower path or site, so its path, or its whole structure with this guest in its place, was tried too, with more rounds from any lower start. ", "definitions": "The solution energy is the cell's with the guest, less the host's and that of an atom of the guest's element. Where the host relaxed to a lower state once the guest was taken out, that state is the reference (host_settled_by_eV). The barrier is the path's top over its start, and the top over the element is the sum of those two. Any settling of the glass along the path counts in its top and end. An element's reference is its crystal, relaxed in each functional: face-centred cubic Ir. A rate is (kT/h) exp(−barrier/kT), with that prefactor assumed, for a guest that is already at the start. It ignores the hop back, and so is no rate of diffusion. Neighbours lie within 0.45 Å of the sum of the two covalent radii. Charges and volumes are Bader's, and are null where the program warned of unstable basins at or beside the guest, and for Be, whose charges proved erratic. Moments are Hirshfeld's, and in a host that is otherwise no magnet a small one on the cell alone may be an artefact. atoms_near lists those within 3.6 Å of the guest, by their x, y and z from it in Å. band is at the one k-point, and gives each image's distance of the guest from its start in Å, and its energy in eV. Of the other bands, an unfinished one was usually stopped as too high, so its top is no saddle, and one to no well ends under 0.05 eV below its top. band's_warnings are the program's own codes. estimated_change_at_a_relaxed_volume_eV comes from the pressures and the bulk modulus, and isn't included in any value.", "lab_check": "This missed its check. In 16 scored cases in glasses of metals alone, the main method's mean barrier was on average 48% from the measured activation energy of diffusion (Hahn et al., 1987; Dörner and Mehrer, 1991; Sharma et al., 1994; Faupel et al., 2003; Rigoni et al., 2024), and too low in all, where our mark was 20%. So these single hops' barriers and rates shouldn't be taken for those of long-range diffusion. Changes between guests in one glass were off by a mean of 0.18 eV, or 65% of their measured size, and 8 of the 8 over 0.3 eV had the right sign. Ag's mean barrier in CuZr was 32% over a doubtful measurement that we had set aside beforehand. No solution energy was checked.", "known_errors": "Sites differ, so in nitrides and carbides a case's mean solution energy has a standard error of about 0.24 eV (34% of its typical size), and its mean barrier one of 0.23 eV (18%). In other hosts those are 0.16 eV (26%) and 0.18 eV (16%). A missed path leaves a barrier too high, and a missed site leaves a solution energy too high and usually its barrier too low. A settling of the glass that no run exposed counts as binding, and leaves a solution energy too low. The later rounds of the search lowered the first round's top by over 0.1 eV in 161 of 791 voids. In 5% of hops the motion across the top is chiefly the host's, so the barrier of the guest's own step may differ. In 15 cases, a search twice as hard from another seed moved 90 solution energies by a mean of 0.24 eV (31% of their mean size): 22 down and 14 up by over 0.1 eV, and at worst by 2.0. It moved 88 barriers by a mean of 0.29 eV (22% of their mean size): 22 down and 24 up by over 0.1 eV, and at worst by 2.5. It moved those 15 cases' mean barriers by a mean of 0.16 eV (12% of their mean size). Going from the one k-point to the mesh moved 1309 barriers of voids and vacancies by a mean of 0.05 eV (5% of their mean size), and a 3×3×3 mesh then moved 16 voids' barriers by a mean of 0.02 eV (1% of their mean size). VASP's r²SCAN, on the same structures, differed from 23 barriers by a mean of 0.005 eV (0.5% of their mean size). The test of a top's order left 13 voids' barriers unchanged, 12 of them in metallic glasses. Three more, in trial cells of nitrides, gave no comparison, as the repeat found a lower start. No larger cell was tried.", "the_host": {"cells": "3 periodic cells with no surface, chosen from four or five for a low energy and no strong Bragg peak, though so small a cell can be partly ordered or demixed. Learned potentials quenched them from the melt (NEP89, under 1 GPa, at about 2 and 30 K/ps; PET-MAD-S 1.6 at about 60 K/ps). The learned PET-MAD-S 1.6 annealed each briefly and kept whichever of 520 or more local disturbances, swaps of unlike atoms among them, lowered it, and r²SCAN relaxed it to about zero stress. Such a glass can still settle further, and a deposited film can be more porous, less pure or crystalline.", "atoms_in_a_cell": {"Ni": 55, "W": 45}, "in_r²SCAN_without_spin": {"density_g_cm3": 14.75, "one_cell's_rough_bulk_modulus_GPa": 280, "states_at_the_Fermi_level_per_eV_and_atom": 0.85, "mean_Bader_charges_e": {"Ni": -0.38, "W": 0.46}}}, "over_the_voids": {"solution_energy_eV": {"count": 6, "mean": {"r²SCAN": -0.44, "PBEsol": -0.37, "RPBE": -0.32}, "r²SCAN's_range": [-1.22, 1.11], "r²SCAN's_standard_error": 0.33, "methods'_agreement_beyond_0.05_eV": {"on_each_member's_sign": {"agree": 6, "disagree": 0}, "on_each_pair's_order": {"agree": 14, "disagree": 0, "too_close_to_tell": 1}}}, "barrier_eV": {"count": 6, "mean": {"r²SCAN": 1.94, "PBEsol": 1.96, "RPBE": 1.68}, "r²SCAN's_range": [0.71, 3.18], "r²SCAN's_standard_error": 0.4, "methods'_agreement_beyond_0.05_eV": {"on_each_member's_sign": {"agree": 6, "disagree": 0}, "on_each_pair's_order": {"agree": 15, "disagree": 0}}}, "top_over_the_element_eV": {"count": 6, "mean": {"r²SCAN": 1.5, "PBEsol": 1.59, "RPBE": 1.36}, "r²SCAN's_range": [0.79, 2.26], "r²SCAN's_standard_error": 0.24, "methods'_agreement_beyond_0.05_eV": {"on_each_member's_sign": {"agree": 6, "disagree": 0}, "on_each_pair's_order": {"agree": 14, "disagree": 0, "too_close_to_tell": 1}}}}, "voids": [{"cell": 1, "took_the_site_of_a_host_atom": "Ni", "solution_energy_eV": {"r²SCAN": -0.96, "PBEsol": -0.93, "RPBE": -0.79}, "barrier_eV": {"r²SCAN": 1.98, "PBEsol": 1.95, "RPBE": 1.78}, "top_over_the_element_eV": {"r²SCAN": 1.02, "PBEsol": 1.02, "RPBE": 0.99}, "end_over_start_eV": {"r²SCAN": 0.89, "PBEsol": 0.88, "RPBE": 0.74}, "log10_of_the_hop's_rate_per_s": {"100 °C": {"r²SCAN": -13.8, "PBEsol": -13.4, "RPBE": -11.1, "spread": 2.7}, "400 °C": {"r²SCAN": -1.7, "PBEsol": -1.5, "RPBE": -0.1, "spread": 1.6}}, "in_r²SCAN": {"start's_distance_from_the_void_Å": 1.9, "at_the_start": {"neighbours": {"Ni": {"count": 7, "shortest_Å": 2.6, "mean_Å": 2.76}, "W": {"count": 6, "shortest_Å": 2.56, "mean_Å": 2.8}}, "charge_e": -0.9, "volume_Å³": 18.3, "moment_μB": 0.0, "atoms_near": "W 0.21 0.19 2.54; Ni 2.00 -0.48 -1.60; W -2.52 -0.58 -0.50; Ni 0.07 2.35 1.26; W 2.30 1.31 0.32; Ni 0.66 -2.08 1.64; W -0.36 -0.95 -2.55; Ni -1.68 -1.32 1.72; Ni -0.96 -2.56 -0.33; Ni -1.91 1.78 -1.07; Ni 0.28 2.82 -0.96; W -2.22 1.48 1.48; W 1.46 -2.74 -0.58; W 1.75 1.69 -2.51"}, "host_atoms_displaced_over_1_Å_at_the_start": {"Ni": 3}, "rise_in_the_cell's_pressure_on_insertion_GPa": 2.52, "estimated_change_at_a_relaxed_volume_eV": {"solution_energy": -0.1, "barrier": -0.08}, "at_the_top": {"neighbours": {"Ni": {"count": 5, "shortest_Å": 2.46, "mean_Å": 2.5}, "W": {"count": 6, "shortest_Å": 2.66, "mean_Å": 2.85}}, "charge_e": -0.84, "volume_Å³": 17.6, "moment_μB": 0.0, "atoms_near": "Ni 0.02 2.44 -0.36; Ni -0.82 0.24 -2.31; Ni 0.79 -2.35 0.03; Ni 0.42 -1.19 2.15; Ni 2.49 -0.40 0.65; W -2.33 1.27 -0.24; W -0.30 1.73 2.03; W 1.80 -0.77 -1.87; W -2.14 -1.45 -0.83; W -1.93 -0.20 2.24; Ni -1.36 -2.60 1.24; W 1.20 1.81 -2.59; W -0.34 -2.57 -2.37"}, "moving_most_across_the_top": "W, 4.7 Å from the guest", "at_the_end": {"neighbours": {"Ni": {"count": 6, "shortest_Å": 2.49, "mean_Å": 2.54}, "W": {"count": 6, "shortest_Å": 2.55, "mean_Å": 2.75}}, "charge_e": -1.02, "volume_Å³": 17.1, "moment_μB": 0.0}, "jump_Å": 2.65, "neighbours_left_behind": 6, "other_atoms_that_moved_over_1_Å": ["W 2.9", "W 2.8", "Ni 2.8", "Ni 2.7"], "band": [[0.0, 0.0], [0.6, 1.13], [0.8, 0.87], [1.1, 1.1], [1.5, 1.89], [1.8, 1.66], [1.9, 1.94], [2.0, 2.01], [2.5, 1.32], [2.5, 1.12], [2.6, 0.94]], "other_bands'_tops_eV": ["3.71", "3.98 (unfinished)", "4.86 (unfinished)", "4.90 (unfinished)", "5.15 (unfinished)"], "proposed_paths_that_gave_no_band": 1, "moved_with_spin": false, "rise_in_the_cell's_pressure_from_start_to_top_GPa": 0.94}}, {"cell": 1, "took_the_site_of_a_host_atom": "W", "solution_energy_eV": {"r²SCAN": -0.69, "PBEsol": -0.69, "RPBE": -0.61}, "barrier_eV": {"r²SCAN": 2.95, "PBEsol": 3.08, "RPBE": 2.67}, "top_over_the_element_eV": {"r²SCAN": 2.26, "PBEsol": 2.4, "RPBE": 2.06}, "end_over_start_eV": {"r²SCAN": 0.29, "PBEsol": 0.35, "RPBE": 0.26}, "log10_of_the_hop's_rate_per_s": {"100 °C": {"r²SCAN": -27.0, "PBEsol": -28.8, "RPBE": -23.2, "spread": 5.6}, "400 °C": {"r²SCAN": -9.0, "PBEsol": -9.9, "RPBE": -6.9, "spread": 3.0}}, "in_r²SCAN": {"start's_distance_from_the_void_Å": 1.9, "at_the_start": {"neighbours": {"Ni": {"count": 4, "shortest_Å": 2.45, "mean_Å": 2.66}, "W": {"count": 9, "shortest_Å": 2.66, "mean_Å": 2.89}}, "charge_e": -1.06, "volume_Å³": 18.3, "moment_μB": 0.0, "cell's_moment_μB": 1.3, "atoms_near": "Ni -1.77 0.96 -1.40; Ni 1.48 -0.13 2.17; W -2.37 -1.20 -0.13; W 2.23 -1.50 0.04; W 2.25 1.46 0.25; Ni -0.24 2.68 -0.23; W -0.01 -2.16 1.75; W 0.10 1.92 2.06; Ni -0.44 -0.72 -2.73; W 0.58 1.61 -2.29; W -2.40 1.10 1.34; W -0.29 -2.74 -1.36; Ni -0.80 -0.22 3.11; W 2.75 0.21 -2.04"}, "host_atoms_displaced_over_1_Å_at_the_start": {"Ni": 3, "W": 3}, "rise_in_the_cell's_pressure_on_insertion_GPa": 2.72, "estimated_change_at_a_relaxed_volume_eV": {"solution_energy": -0.11, "barrier": -0.24}, "at_the_top": {"neighbours": {"Ni": {"count": 3, "shortest_Å": 2.23, "mean_Å": 2.41}, "W": {"count": 7, "shortest_Å": 2.55, "mean_Å": 2.79}}, "charge_e": -1.01, "volume_Å³": 18.1, "moment_μB": 0.0, "atoms_near": "Ni -0.89 0.59 1.96; Ni -0.87 -0.31 -2.15; W 2.07 -1.04 1.06; W 0.36 2.08 -1.44; W -0.78 -2.36 -0.65; Ni 1.53 -1.68 -1.40; W 2.51 0.62 -1.11; W 1.85 1.85 1.20; W -2.72 -0.69 0.79; Ni -0.58 2.99 0.74; W -0.26 -1.73 2.75; Ni 1.20 0.34 3.18"}, "moving_most_across_the_top": "W, 2.6 Å from the guest", "at_the_end": {"neighbours": {"Ni": {"count": 7, "shortest_Å": 2.46, "mean_Å": 2.57}, "W": {"count": 5, "shortest_Å": 2.56, "mean_Å": 2.68}}, "charge_e": -1.04, "volume_Å³": 16.9, "moment_μB": 0.0, "cell's_moment_μB": 1.3}, "jump_Å": 2.31, "neighbours_left_behind": 7, "other_atoms_that_moved_over_1_Å": ["Ni 2.6"], "band": [[0.0, 0.0], [0.9, 1.7], [1.1, 2.9], [1.1, 2.93], [1.3, 2.45], [1.4, 2.26], [1.4, 1.31], [1.4, 2.32], [1.9, 1.88], [2.2, 0.53], [2.3, 0.32]], "other_bands'_tops_eV": ["4.01", "3.27 (unfinished)", "3.85 (unfinished)", "4.30 (unfinished)"], "moved_with_spin": false, "rise_in_the_cell's_pressure_from_start_to_top_GPa": 2.15}}, {"cell": 2, "took_the_site_of_a_host_atom": "Ni", "solution_energy_eV": {"r²SCAN": -1.22, "PBEsol": -1.17, "RPBE": -1.06}, "barrier_eV": {"r²SCAN": 3.18, "PBEsol": 3.2, "RPBE": 2.8}, "top_over_the_element_eV": {"r²SCAN": 1.96, "PBEsol": 2.03, "RPBE": 1.74}, "end_over_start_eV": {"r²SCAN": 2.05, "PBEsol": 2.12, "RPBE": 1.89}, "log10_of_the_hop's_rate_per_s": {"100 °C": {"r²SCAN": -30.0, "PBEsol": -30.3, "RPBE": -24.9, "spread": 5.4}, "400 °C": {"r²SCAN": -10.6, "PBEsol": -10.8, "RPBE": -7.8, "spread": 3.0}}, "in_r²SCAN": {"start's_distance_from_the_void_Å": 1.3, "at_the_start": {"neighbours": {"Ni": {"count": 6, "shortest_Å": 2.52, "mean_Å": 2.73}, "W": {"count": 8, "shortest_Å": 2.57, "mean_Å": 2.84}}, "charge_e": -0.98, "volume_Å³": 17.5, "moment_μB": 0.0}, "host_atoms_displaced_over_1_Å_at_the_start": {"Ni": 1}, "rise_in_the_cell's_pressure_on_insertion_GPa": 2.38, "estimated_change_at_a_relaxed_volume_eV": {"solution_energy": -0.09, "barrier": -0.15}, "at_the_top": {"neighbours": {"Ni": {"count": 3, "shortest_Å": 2.31, "mean_Å": 2.55}, "W": {"count": 8, "shortest_Å": 2.43, "mean_Å": 2.79}}, "charge_e": -1.06, "volume_Å³": 17.3, "moment_μB": 0.0, "atoms_near": "Ni 1.65 1.55 0.47; W 0.62 -2.35 -0.05; W -0.42 -0.60 -2.40; W -1.43 0.65 1.99; W -0.82 2.40 -0.26; Ni -1.96 -1.68 -0.40; Ni 2.09 -0.81 -1.53; W 1.09 -0.83 2.43; W 1.52 1.42 -2.20; W -1.20 -2.02 2.09; Ni 2.89 -1.02 0.75; Ni -2.64 0.70 -1.64; W 0.62 2.07 2.55"}, "moving_most_across_the_top": "the guest", "at_the_end": {"neighbours": {"Ni": {"count": 5, "shortest_Å": 2.52, "mean_Å": 2.56}, "W": {"count": 7, "shortest_Å": 2.52, "mean_Å": 2.71}}, "charge_e": -1.11, "volume_Å³": 16.9, "moment_μB": 0.0}, "jump_Å": 3.07, "neighbours_left_behind": 9, "other_atoms_that_moved_over_1_Å": ["Ni 2.6", "Ni 2.1", "W 1.3"], "band": [[0.0, 0.0], [0.4, 0.66], [1.0], [1.9, 3.16], [2.6, 2.41], [3.0, 2.01], [3.1, 2.17]], "band's_warnings": ["neb_end_point"], "other_bands'_tops_eV": ["3.60", "4.02 (unfinished)", "4.16 (unfinished)"], "moved_with_spin": false, "rise_in_the_cell's_pressure_from_start_to_top_GPa": 1.61}}, {"cell": 2, "took_the_site_of_a_host_atom": "Ni", "solution_energy_eV": {"r²SCAN": -0.4, "PBEsol": -0.35, "RPBE": -0.28}, "barrier_eV": {"r²SCAN": 1.19, "PBEsol": 1.18, "RPBE": 1.01}, "top_over_the_element_eV": {"r²SCAN": 0.79, "PBEsol": 0.84, "RPBE": 0.73}, "end_over_start_eV": {"r²SCAN": 0.46, "PBEsol": 0.49, "RPBE": 0.29}, "log10_of_the_hop's_rate_per_s": {"100 °C": {"r²SCAN": -3.2, "PBEsol": -3.1, "RPBE": -0.7, "spread": 2.5}, "400 °C": {"r²SCAN": 4.2, "PBEsol": 4.3, "RPBE": 5.6, "spread": 1.4}}, "in_r²SCAN": {"start's_distance_from_the_void_Å": 1.6, "at_the_start": {"neighbours": {"Ni": {"count": 7, "shortest_Å": 2.5, "mean_Å": 2.66}, "W": {"count": 7, "shortest_Å": 2.48, "mean_Å": 2.93}}, "charge_e": -0.9, "volume_Å³": 17.3, "moment_μB": 0.0, "atoms_near": "W 2.03 -0.71 1.23; Ni -1.73 0.34 -1.77; Ni -2.37 0.62 0.72; W 0.84 0.77 -2.29; Ni -0.23 -1.83 1.84; Ni -0.29 -1.72 -1.97; Ni -0.65 2.40 0.88; W -0.17 0.71 2.56; W -2.07 -1.81 0.07; Ni 2.65 0.81 -0.54; Ni 2.05 -1.48 -1.30; W 1.31 2.98 -0.68; W 2.00 2.03 1.73; W 0.60 -3.32 -0.20"}, "host_atoms_displaced_over_1_Å_at_the_start": {"Ni": 2, "W": 2}, "rise_in_the_cell's_pressure_on_insertion_GPa": 2.64, "estimated_change_at_a_relaxed_volume_eV": {"solution_energy": -0.11, "barrier": -0.05}, "at_the_top": {"neighbours": {"Ni": {"count": 5, "shortest_Å": 2.36, "mean_Å": 2.59}, "W": {"count": 7, "shortest_Å": 2.47, "mean_Å": 2.91}}, "charge_e": -0.91, "volume_Å³": 17.7, "moment_μB": 0.0, "atoms_near": "Ni -1.04 2.02 -0.62; W -0.74 -2.23 -0.77; Ni -0.17 0.54 -2.46; Ni 1.04 -2.07 1.04; Ni 1.21 2.27 0.07; W 1.60 0.61 1.99; W 2.59 -0.44 -0.20; W -0.67 -0.51 2.53; Ni -2.30 -0.47 -1.81; W -1.12 2.23 1.91; Ni 1.27 -1.53 -2.56; W -3.22 1.10 -0.23; W -3.01 -1.56 0.48; Ni -1.26 -2.93 1.67"}, "moving_most_across_the_top": "the guest", "at_the_end": {"neighbours": {"Ni": {"count": 6, "shortest_Å": 2.36, "mean_Å": 2.7}, "W": {"count": 7, "shortest_Å": 2.52, "mean_Å": 2.74}}, "charge_e": -1.03, "volume_Å³": 17.3, "moment_μB": 0.0}, "jump_Å": 2.57, "neighbours_left_behind": 7, "other_atoms_that_moved_over_1_Å": ["W 2.1", "Ni 1.7"], "band": [[0.0, 0.0], [0.1, 0.14], [0.4, 0.3], [0.6, 0.39], [1.0, 0.62], [1.4, 0.99], [1.8, 1.16], [2.1, 1.01], [2.4, 0.57], [2.6, 0.44]], "other_bands'_tops_eV": ["1.16", "1.22", "1.22", "1.96 (unfinished)"], "moved_with_spin": false, "rise_in_the_cell's_pressure_from_start_to_top_GPa": 0.54}}, {"cell": 3, "took_the_site_of_a_host_atom": "Ni", "solution_energy_eV": {"r²SCAN": 1.11, "PBEsol": 1.27, "RPBE": 1.08}, "barrier_eV": {"r²SCAN": 0.71, "PBEsol": 0.7, "RPBE": 0.55}, "top_over_the_element_eV": {"r²SCAN": 1.82, "PBEsol": 1.96, "RPBE": 1.63}, "end_over_start_eV": {"r²SCAN": 0.41, "PBEsol": 0.36, "RPBE": 0.4}, "log10_of_the_hop's_rate_per_s": {"100 °C": {"r²SCAN": 3.3, "PBEsol": 3.5, "RPBE": 5.5, "spread": 2.2}, "400 °C": {"r²SCAN": 7.9, "PBEsol": 7.9, "RPBE": 9.0, "spread": 1.1}}, "in_r²SCAN": {"start's_distance_from_the_void_Å": 1.6, "at_the_start": {"neighbours": {"Ni": {"count": 7, "shortest_Å": 2.4, "mean_Å": 2.66}, "W": {"count": 5, "shortest_Å": 2.54, "mean_Å": 2.67}}, "charge_e": -0.95, "volume_Å³": 17.0, "moment_μB": 0.0, "atoms_near": "Ni -1.85 0.48 1.45; Ni 0.85 2.28 0.55; Ni -0.88 -2.38 -0.18; W 1.35 1.32 -1.70; Ni -1.23 2.10 -0.84; W 1.60 -2.06 0.06; W -0.40 -1.29 2.26; W -0.22 -1.36 -2.29; Ni 0.43 1.00 2.54; Ni 2.80 0.14 -0.17; W -2.75 -0.11 -0.79; Ni 2.11 -0.58 2.10; Ni -0.91 1.00 -2.86; Ni -1.35 2.53 1.90; Ni -2.65 -1.93 1.16; Ni 2.21 -1.20 -2.46"}, "host_atoms_displaced_over_1_Å_at_the_start": {"Ni": 1}, "rise_in_the_cell's_pressure_on_insertion_GPa": 3.83, "estimated_change_at_a_relaxed_volume_eV": {"solution_energy": -0.22, "barrier": -0.05}, "at_the_top": {"neighbours": {"Ni": {"count": 7, "shortest_Å": 2.41, "mean_Å": 2.61}, "W": {"count": 5, "shortest_Å": 2.45, "mean_Å": 2.77}}, "charge_e": -0.93, "volume_Å³": 17.3, "moment_μB": 0.0, "atoms_near": "Ni -2.31 0.58 0.38; W 0.23 1.55 -1.88; W 0.76 -2.33 0.20; Ni 1.26 -0.39 2.16; Ni 2.54 0.44 -0.06; Ni -0.40 2.56 0.34; Ni -0.52 1.18 2.28; W -1.49 -1.01 2.00; Ni 0.96 -0.97 -2.39; Ni -1.91 -1.99 -0.32; W -1.46 -1.04 -2.47; W 1.76 2.10 1.67; Ni -2.24 2.27 -1.31"}, "moving_most_across_the_top": "Ni, 2.4 Å from the guest", "at_the_end": {"neighbours": {"Ni": {"count": 6, "shortest_Å": 2.47, "mean_Å": 2.56}, "W": {"count": 6, "shortest_Å": 2.52, "mean_Å": 2.79}}, "charge_e": -0.97, "volume_Å³": 17.2, "moment_μB": 0.0}, "jump_Å": 3.38, "neighbours_left_behind": 7, "other_atoms_that_moved_over_1_Å": ["Ni 2.9", "Ni 2.2"], "band": [[0.0, 0.0], [0.7, 0.34], [1.2, 0.63], [1.9, 0.41], [1.4, 0.6], [1.5, 0.15], [1.9, 0.0], [1.9, 0.41], [2.3, 0.49], [2.9, 0.49], [3.4, 0.21]], "band's_warnings": ["neb_end_point"], "other_bands'_tops_eV": ["0.70", "1.01 (unfinished)", "1.41 (unfinished)", "2.24 (unfinished)", "2.24 (unfinished)"], "moved_with_spin": false, "rise_in_the_cell's_pressure_from_start_to_top_GPa": 0.39}}, {"cell": 3, "took_the_site_of_a_host_atom": "Ni", "solution_energy_eV": {"r²SCAN": -0.47, "PBEsol": -0.33, "RPBE": -0.29}, "barrier_eV": {"r²SCAN": 1.63, "PBEsol": 1.63, "RPBE": 1.3}, "top_over_the_element_eV": {"r²SCAN": 1.16, "PBEsol": 1.31, "RPBE": 1.01}, "end_over_start_eV": {"r²SCAN": 0.78, "PBEsol": 0.79, "RPBE": 0.53}, "log10_of_the_hop's_rate_per_s": {"100 °C": {"r²SCAN": -9.1, "PBEsol": -9.2, "RPBE": -4.6, "spread": 4.6}, "400 °C": {"r²SCAN": 0.9, "PBEsol": 0.9, "RPBE": 3.4, "spread": 2.5}}, "in_r²SCAN": {"start's_distance_from_the_void_Å": 1.6, "at_the_start": {"neighbours": {"Ni": {"count": 9, "shortest_Å": 2.55, "mean_Å": 2.74}, "W": {"count": 6, "shortest_Å": 2.68, "mean_Å": 2.84}}, "charge_e": -0.86, "volume_Å³": 17.3, "moment_μB": 0.0, "atoms_near": "Ni -1.81 1.64 -0.75; Ni 0.06 0.67 2.47; Ni 0.04 -1.72 -1.95; Ni 2.16 0.55 1.40; W -2.25 -1.27 -0.72; W 0.39 2.59 0.61; W 0.96 -1.59 1.97; Ni 0.51 1.99 -1.77; W 2.30 -1.33 -0.67; Ni -0.04 -2.77 0.19; Ni -1.14 0.20 -2.57; W -1.91 -1.06 1.95; Ni 1.40 0.16 -2.61; Ni -1.98 1.54 1.64; W 2.91 1.25 -0.82"}, "host_atoms_displaced_over_1_Å_at_the_start": {"Ni": 2}, "rise_in_the_cell's_pressure_on_insertion_GPa": 2.94, "estimated_change_at_a_relaxed_volume_eV": {"solution_energy": -0.13, "barrier": -0.08}, "at_the_top": {"neighbours": {"Ni": {"count": 7, "shortest_Å": 2.3, "mean_Å": 2.65}, "W": {"count": 4, "shortest_Å": 2.45, "mean_Å": 2.57}}, "charge_e": -0.94, "volume_Å³": 17.2, "moment_μB": 0.0, "atoms_near": "Ni 1.76 1.24 -0.81; W -1.56 -1.27 -1.41; W -1.12 -0.61 2.11; Ni -0.51 2.25 -0.96; W 1.92 -1.00 1.45; Ni -0.89 2.03 1.41; Ni 1.21 -1.15 -2.14; Ni 1.20 1.24 2.12; W -2.57 0.99 -0.01; Ni 1.12 -2.57 -0.16; Ni 0.05 0.77 -2.78; Ni 0.15 -2.76 2.25; W -1.17 -3.37 0.20"}, "moving_most_across_the_top": "Ni, 2.3 Å from the guest", "at_the_end": {"neighbours": {"Ni": {"count": 7, "shortest_Å": 2.42, "mean_Å": 2.73}, "W": {"count": 6, "shortest_Å": 2.48, "mean_Å": 2.73}}, "charge_e": -0.94, "volume_Å³": 17.2, "moment_μB": 0.0}, "jump_Å": 2.62, "neighbours_left_behind": 8, "other_atoms_that_moved_over_1_Å": ["Ni 2.5", "W 2.2", "Ni 2.0", "Ni 1.8", "W 1.1", "Ni 1.1"], "band": [[0.0, 0.0], [0.3, 0.49], [0.6, 1.0], [0.9, 1.42], [1.3], [1.6, 1.61], [1.8, 1.68], [2.1, 1.08], [2.4, 1.16], [2.5, 0.91], [2.6, 0.81]], "other_bands'_tops_eV": ["1.89", "2.43 (unfinished)", "3.30 (unfinished)", "3.82 (unfinished)", "4.49 (unfinished)"], "moved_with_spin": false, "rise_in_the_cell's_pressure_from_start_to_top_GPa": 0.82}}], "run_times": ["a search for paths on the learned potential PET-MAD-S 1.6 (101 atoms): 4,575 s on 16 vCPUs (AMD EPYC).", "r²SCAN relaxations and elastic bands in our DFT code, for a guest in a void, 14 runs (101 atoms): 18 to 160 s each on one H200.", "searches for saddles and their ends with a learned potential, and not DFT, 7 runs (101 atoms): 76 to 190 s each on one shared H100.", "r²SCAN relaxations and elastic bands in our DFT code, for a guest in a void (101 atoms): 80 s on one H100.", "searches for lower electronic states, and single points in r²SCAN, PBEsol and RPBE, in our DFT code (101 atoms): 150 s on one H100.", "a search for paths on the learned potential PET-MAD-S 1.6 (101 atoms): 2,926 s on 4 vCPUs (AMD EPYC).", "searches for lower electronic states, and single points in r²SCAN, PBEsol and RPBE, in our DFT code, 5 runs (101 atoms): 117 to 148 s each on one H200.", "r²SCAN relaxation of an element's crystal in our DFT code (1 atoms): 9 s on 8 vCPUs (AMD EPYC).", "PBEsol relaxation of an element's crystal in our DFT code (1 atoms): 7 s on 8 vCPUs (AMD EPYC).", "RPBE relaxation of an element's crystal in our DFT code (1 atoms): 7 s on 8 vCPUs (AMD EPYC).", "searches for lower electronic states, and single points in r²SCAN, PBEsol and RPBE, in our DFT code, 3 runs (100 atoms): 1,354 to 3,002 s each on 16 vCPUs (Intel Xeon)."]}